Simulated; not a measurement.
{"formula": "SrNiPuO6", "space_group": "C2/c", "property": "phonon spectrum", "method": {"name": "harmonic phonons by finite displacements in r²SCAN+U", "program": "The DFT code for the forces and phonopy 4.13 for the interpolation, with our own scripts for the force constants and sums", "known_error": "In our tests of r²SCAN on magnetic insulators, mostly with a U, the highest optical frequency at Γ, without any longitudinal shift, was typically 1% from the measured one and at worst 35% (17 crystals), and the entropy, which lacks the spins' part, up to 22% too low (4)."}, "notes": ["The force constants are from frozen waves at 8 distinct wavevectors, on a superlattice that is at least 10 Å across.", "In its magnetic state the force constants repeat in a cell 2 times the primitive one, in which modes are counted.", "The LO–TO splitting is from Born charges and ε∞ found by perturbation theory with PBEsol+U, on the crystal as relaxed in PBEsol+U, with a U of 6.2 eV on Ni and 4 eV on Pu, so the longitudinal modes and the highest frequency are less sure than the rest.", "The modes are counted in a larger cell than the crystal's primitive one, and each wave holds several of the crystal's own. So Γ, the zone's boundary and a wave that doubles the cell are here the larger cell's, and no frequency counts as the crystal's value at one of those.", "The sums over the modes are given whether or not the crystal survives to each temperature, and leave out anharmonicity, thermal expansion and the spins' part.", "An instability between the calculated wavevectors could be missed, as could a weak one to a uniform strain.", "The Debye temperature is that of a Debye spectrum with the same mean frequency, and can lie far from the usual one, which rests on the sound waves.", "Wavevectors q are in the reciprocal axes of the conventional cell.", "The vibrations are calculated without spin–orbit coupling, which can shift them with such heavy atoms.", "We haven't tested the vibrations of any compound of Np, Pu, Am or Cm against measurement.", "The remaining notes are on the crystal's structure and ground state.", "A partly filled 5f shell has several states in r²SCAN, and a calculation can end in one that is up to 0.1 eV per atom above the lowest, with another gap and another ranking of the magnetic orders. An order of the 5f electrons can distort a crystal far more here than it really does: in our tests it strained a cubic one by 3.5%.", "r²SCAN puts the filled 5f levels of plutonium too high and the empty ones too low, so the real gap may be much wider than r²SCAN's, as it was by 1.5 to 2 eV in our tests of three dioxides.", "With spin–orbit coupling a gap in r²SCAN+U is usually too narrow, so it needn't be nearer the real one than the gap without.", "r²SCAN+U can choose the wrong magnetic order, or give one to a crystal that really has none."], "caution": "Some of these results are doubtful; see the notes after them.", "structure": {"cell": {"a": 5.314, "b": 8.786, "c": 10.967, "beta": 92.01}, "sites": [["Sr", "4a", 0, 0, 0], ["Ni", "4e", 0, 0.3233, 0.25], ["Pu", "4e", 0, 0.6591, 0.25], ["O", "8f", 0.1279, 0.484, 0.351], ["O", "8f", 0.1698, 0.193, 0.855], ["O", "8f", 0.173, 0.1761, 0.3454]], "relaxed_in": "r²SCAN+U (U = 2.4 eV on Ni)", "starting_structure": "a calculated one from the Alexandria database"}, "values": {"has_imaginary_modes": false, "highest_frequency_cm-1": 697, "dispersion_in_the_larger_cell_cm-1": {"(ζ, 0, 0)": {"ζ = 0": [0, 0, 0, 48, 55, 57, 57, 64, 84, 89, 93, 97, 107, 108, 113, 120, 121, "…", 673, 682, 689, 689, 691], "ζ = 1/4*": [38, 39, 63, 63, 67, 67, 75, 77, 83, 91, 93, 93, 107, 108, 109, "…", 655, 683, 684, 686, 688], "ζ = 1/2": [67, 67, 67, 67, 71, 71, 87, 87, 87, 87, 100, 101, 103, 104, 107, 107, 115, 115, "…", 638, 680, 681, 684, 685]}, "(0, ζ, 0)": {"ζ = 0": [0, 0, 0, 48, 55, 57, 57, 64, 84, 89, 93, 97, 107, 110, 113, 121, 122, "…", 673, 682, 689, 691, 695], "ζ = 1/4*": [19, 28, 45, 50, 52, 60, 66, 67, 78, 81, 96, 97, 108, 111, 113, "…", 665, 683, 687, 692, 697], "ζ = 1/2": [34, 34, 54, 54, 60, 60, 70, 70, 82, 82, 96, 96, 108, 108, 113, 113, 119, 119, 120, 120, 141, 141, 153, 153, 155, 155, 159, 159, 188, 188, "…", 626, 626, 648, 648, 659, 659, 684, 684, 696, 696]}, "(0, 0, ζ)": {"ζ = 0": [0, 0, 0, 48, 55, 57, 57, 64, 84, 89, 93, 97, 107, 108, 113, 120, 121, "…", 673, 682, 689, 689, 691], "ζ = 1/4*": [19, 20, 32, 50, 52, 53, 58, 64, 77, 84, 91, 104, 108, 109, 110, "…", 674, 683, 687, 690, 691], "ζ = 1/2": [37, 37, 38, 38, 59, 59, 59, 59, 71, 71, 98, 98, 111, 111, 113, 113, 120, 120, 127, 127, 137, 137, 149, 149, 165, 165, 176, 176, 190, 190, "…", 606, 606, 650, 650, 672, 672, 685, 685, 690, 690]}}, "density_of_states": {"bin_width_cm-1": 40, "percent_of_modes": [1, 7, 9, 9, 5, 7, 10, 7, 8, 5, 3, 3, 4, 8, 4, 5, 3, 4]}, "mean_frequency_cm-1": 328, "mean_frequency_by_element_cm-1": {"Sr": 128, "Ni": 270, "Pu": 167, "O": 398}, "debye_temperature_of_the_mean_frequency_K": 630, "widest_gap_cm-1": 7, "branch_groups": [{"branches": 72, "range_cm-1": [0, 394], "kinetic_energy_percent": {"O": 55, "Sr": 17, "Pu": 15, "Ni": 14}}, {"branches": 36, "range_cm-1": [401, 697], "kinetic_energy_percent": {"O": 91}}], "zero_point_energy_meV_per_atom": 61.1, "vibrational_free_energy_meV_per_atom": {"50 K": 61, "100 K": 59, "200 K": 48, "298 K": 30, "600 K": -64, "1000 K": -245}, "vibrational_entropy_J_per_K_mol_atoms": {"50 K": 1.9, "100 K": 6.0, "200 K": 14.5, "298 K": 21.7, "600 K": 37.0, "1000 K": 49.2}, "isochoric_heat_capacity_J_per_K_mol_atoms": {"50 K": 3.6, "100 K": 8.7, "200 K": 16.0, "298 K": 19.7, "600 K": 23.4, "1000 K": 24.3}, "isochoric_specific_heat_at_298_K_J_per_g_K": 0.365, "mean_on_site_force_constant_N_per_m": {"Sr": 98, "Ni": 331, "Pu": 754, "O": 176}, "rms_displacement_along_one_axis_at_298_K_Å": {"Sr": 0.091, "Ni": 0.078, "Pu": 0.07, "O": 0.099}, "rms_displacement_along_one_axis_at_0_K_Å": {"Sr": 0.042, "Ni": 0.039, "Pu": 0.027, "O": 0.06}, "rms_displacement_by_axis_at_298_K_Å": {"Sr": {"a": 0.096, "b": 0.097, "c": 0.077}, "Ni": {"a": 0.075, "b": 0.067, "c": 0.091}, "Pu": {"a": 0.066, "b": 0.064, "c": 0.078}, "O": {"a": 0.097, "b": 0.094, "c": 0.105}}}, "ground_state": {"method": "r²SCAN+U", "program": "dft", "energy_above_hull_meV_per_atom": 97, "magnetic_order": "antiferromagnetic"}, "notes_on_the_results": {"notes": ["At Γ the optical modes are at 48, 55, 57, 57, 64, 84, 89, 93, 97, 107, 108, 113, 120, 121, 122, 123, 130, 134, 136, 139, 145, 154, 164, 167, 185, 187, 195, 195, 199, 207, 209, 213, 213, 214, 214, 238, 240, 248, 249, 250, 251, 254, 266, 266, 269, 273, 273, 276, 276, 277, 280, 280, 286, 303, 309, 315, 317, 339, 340, 348, 353, 353, 356, 356, 359, 365, 373, 394, 394, 410, 412, 439, 439, 447, 457, 460, 463, 510, 519, 521, 521, 521, 524, 528, 546, 549, 551, 552, 555, 555, 561, 568, 572, 595, 606, 606, 607, 612, 637, 659, 673, 682, 689, 689 and 691 cm⁻¹. That is without the field of a longitudinal wave, with which the highest is 695 cm⁻¹.", "On the zone's boundary, where a wave doubles the cell, the lowest mode at each point is 34 cm⁻¹ at q = (0, 1/2, 0), 37 cm⁻¹ at q = (0, 0, 1/2), 51 cm⁻¹ at q = (1/2, 1/2, 0), 53 cm⁻¹ at q = (0, 1/2, 1/2), 57 cm⁻¹ at q = (1/2, 0, −1/2), 62 cm⁻¹ at q = (1/2, 1/2, −1/2) and 67 cm⁻¹ at q = (1/2, 0, 0). The softest has 49% of its kinetic energy on Pu, 26% on O, 15% on Sr and 11% on Ni. O moves furthest.", "The forces are those of its calculated antiferromagnetic order at 0 K.", "Its d or f orbitals are ordered, and how its modes split depends on which of their states the search found.", "The dispersion's lines are in the reciprocal axes of the conventional cell, and run from Γ up to the wave that doubles the cell in which modes are counted, so each point also has the modes that are folded onto it. A point with * is interpolated, which is least sure for the lowest branches, and can make a real mode imaginary. At ζ = 0 the longitudinal modes have their shift for that direction. Only the lowest and the highest modes are listed, and … stands for the rest.", "The remaining notes are on the crystal's structure and ground state.", "The crystal's relaxation began in space group P-31c with 18 atoms in the primitive cell, and didn't keep that symmetry.", "The ground state's moments on plutonium are the spins alone, without the orbital moments that spin–orbit coupling brings. The real moments on plutonium, and their order, may be quite different, or they may vanish.", "Against the structure on which the magnetic orders were first compared, the lowest one's relaxation strains the crystal by up to 3.4% and shifts atoms by up to 0.14 Å.", "The ground state's band edges weren't searched for again with spin–orbit coupling, so its gap with that may be too wide."]}, "run_times": {"this_property": ["r²SCAN+U single point, 87 runs (spin-polarised): from 3.0 min (72 atoms, 24 k-points) to 26 min (144 atoms, 12 k-points) on 16 vCPUs, summing to 12 h.", "r²SCAN+U single point, 160 runs (144 atoms, 12 k-points, spin-polarised): 4.8 to 14 min each on 32 vCPUs, summing to 20 h.", "PBEsol+U single point, 4 runs (72 atoms, spin-polarised): from 67 s (12 k-points) to 4.9 min (64 k-points) on 16 vCPUs (Intel Xeon), summing to 11 min.", "PBEsol+U search for the lowest filling of the orbitals (72 atoms, 4 k-points, spin-polarised, light settings): 3.6 min on 4 vCPUs (AMD EPYC).", "PBEsol+U relaxation (72 atoms, 24 k-points, spin-polarised, 6 steps): 7.9 min on 16 vCPUs (Intel Xeon).", "PBEsol+U single point with band energies, 3 runs (72 atoms, 48 k-points, spin-polarised): from 3.9 min (bands at 15 k-points) to 10 min (bands at 72 k-points) on 16 vCPUs (Intel Xeon), summing to 19 min.", "PBEsol+U DFPT permittivity and Born charges with their ground state (72 atoms, 24 k-points, 96-point k-mesh for the field's response in a reduced basis, spin-polarised): 37 min on 32 vCPUs (Intel Xeon).", "phonopy, phonon spectrum and thermal properties from given force constants (36 atoms): 14 s on 4 vCPUs (AMD EPYC).", "phonopy, phonon density of states from given force constants (36 atoms): 6 s on 4 vCPUs (AMD EPYC).", "phonopy, phonon dispersion from given force constants (36 atoms): 3 s on 4 vCPUs (AMD EPYC).", "Together these used 847 vCPU-hours."]}}